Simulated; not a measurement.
{"series": "Mn through openings in monolayer 1T-SnS₂", "what_changes": "the opening", "about": "These values are gathered from the members' own records, and the series may have further members that aren't given here. A pair of members is compared in the methods that have both. The methods disagree on it if two put it in opposite orders, each by more than any stated margin, and it's otherwise too close to tell if one is within that margin. Signs are counted likewise. A percentage is null where the mean size is within the margin. Agreement between methods doesn't show that they're right.", "quantities": [{"quantity": "the barrier for one neutral atom to pass through, from where it lands on the upper face (0 where it falls into the opening; a low one can hide a deep trap, as it leaves out the energy to get away), in eV", "methods_and_checks": ["Plane-wave PAW DFT in our DFT code, on a neutral, free-standing sheet. r²SCAN+rVV10 (in TaS₂ and NbS₂, rev-vdW-DF2) relaxed the minima and paths, which the learned potential PET-MAD-S 1.6 proposed, and the other functionals are single points at its structures. The barriers are unchecked, as we found no measured one for a metal's passage through a known opening. Against related measurements, mostly on supported sheets or bulk crystals, r²SCAN+rVV10 missed two of our marks. Taking a top under the free atom's energy plus 0.3 eV as passable, it gave 4 of 5 reported outcomes (3 of them inferred with DFT's help), but not the only one that was blocked, Au at bilayer silica. For K on graphene it gave a binding 46% (0.46 eV) stronger, and a height just over 7% lower, than those on graphite, against marks of 25% and 7%. It met our marks on 6 bond lengths in graphene's holes (1.2% off on average; 4 are EXAFS fits of N-doped carbon powders) and on adatoms' sites and magnetism (5 of 6 right, but not Co's site). The search can miss a lower path or minimum. A second one, with other random starts and twice the effort, moved 5 of 58 random cases' barriers by over 0.1 eV: one down by 0.4 eV (53%), and four up by 8 to 14%. Another learned potential led DFT to a barrier over 0.1 eV lower in 2 of 27 (by 4 to 5%), and to such a deeper minimum in 1 of 28 (by 7% of its binding). Cells about twice as large moved 10 barriers by 0.05 eV on average (1.5% of their mean, but 45% of the smallest), and their binding energies by up to 7%, though the cases that depend most on the k-mesh weren't among them. In 4 cases VASP, on the same structures, differed by up to 0.02 eV in the barrier (at most 8%) and up to 0.13 eV in the binding energy (29% of that one)."], "members": [{"member": "no defect", "note": "In r²SCAN+rVV10 the cell's moment is 5 μB at the upper landing and 3 at the top, so the barrier assumes that the spin changes freely on the way.", "r²SCAN+rVV10": 2.76, "HSE06+rVV10": 2.95, "rev-vdW-DF2": 2.32, "RPBE": 2.27}, {"member": "one S vacancy in the upper face", "note": "A trap lies on the path, out of which the atom has to climb about 1.9 eV in r²SCAN+rVV10, more than the barrier from above. On the way from below the atom meets a trap, out of which it has to climb about 1.8 eV in r²SCAN+rVV10, more than the barrier from that side. In r²SCAN+rVV10 the cell's moment is 5 μB at the upper landing and 3 at the top, so the barrier assumes that the spin changes freely on the way. The finer k-mesh moved r²SCAN+rVV10's barrier from 0.69 to 0.85 eV, so it probably depends on the cell's size too.", "r²SCAN+rVV10": 0.85, "HSE06+rVV10": 1.3, "rev-vdW-DF2": 0.28, "RPBE": 0.41}, {"member": "two S vacancies, one in each face and as close as they can be", "r²SCAN+rVV10": 1.74, "HSE06+rVV10": 1.64, "rev-vdW-DF2": 1.61, "RPBE": 1.35}], "agreement": {"margin": 0.1, "all methods": {"on_each_member's_sign": {"agree": 3, "disagree": 0}, "on_each_pair's_order": {"agree": 3, "disagree": 0}}, "HSE06+rVV10 against r²SCAN+rVV10": {"on_each_member's_sign": {"agree": 3, "disagree": 0}, "on_each_pair's_order": {"agree": 3, "disagree": 0}, "mean_difference": 0.18, "mean_absolute_difference_as_percent_of_the_mean_size": 13.8, "mean_absolute_difference_in_changes_between_members_as_percent_of_their_mean_size": 28.8}, "rev-vdW-DF2 against r²SCAN+rVV10": {"on_each_member's_sign": {"agree": 3, "disagree": 0}, "on_each_pair's_order": {"agree": 3, "disagree": 0}, "mean_difference": -0.38, "mean_absolute_difference_as_percent_of_the_mean_size": 21.3, "mean_absolute_difference_in_changes_between_members_as_percent_of_their_mean_size": 23.0}, "RPBE against r²SCAN+rVV10": {"on_each_member's_sign": {"agree": 3, "disagree": 0}, "on_each_pair's_order": {"agree": 3, "disagree": 0}, "mean_difference": -0.44, "mean_absolute_difference_as_percent_of_the_mean_size": 24.7, "mean_absolute_difference_in_changes_between_members_as_percent_of_their_mean_size": 5.2}}}, {"quantity": "the atom's binding energy in the deepest minimum that was found at the opening with the sheet's atoms in their places, from the free atom (positive where it binds), in eV", "methods_and_checks": ["Plane-wave PAW DFT in our DFT code, on a neutral, free-standing sheet. r²SCAN+rVV10 (in TaS₂ and NbS₂, rev-vdW-DF2) relaxed the minima and paths, which the learned potential PET-MAD-S 1.6 proposed, and the other functionals are single points at its structures. The barriers are unchecked, as we found no measured one for a metal's passage through a known opening. Against related measurements, mostly on supported sheets or bulk crystals, r²SCAN+rVV10 missed two of our marks. Taking a top under the free atom's energy plus 0.3 eV as passable, it gave 4 of 5 reported outcomes (3 of them inferred with DFT's help), but not the only one that was blocked, Au at bilayer silica. For K on graphene it gave a binding 46% (0.46 eV) stronger, and a height just over 7% lower, than those on graphite, against marks of 25% and 7%. It met our marks on 6 bond lengths in graphene's holes (1.2% off on average; 4 are EXAFS fits of N-doped carbon powders) and on adatoms' sites and magnetism (5 of 6 right, but not Co's site). The search can miss a lower path or minimum. A second one, with other random starts and twice the effort, moved 5 of 58 random cases' barriers by over 0.1 eV: one down by 0.4 eV (53%), and four up by 8 to 14%. Another learned potential led DFT to a barrier over 0.1 eV lower in 2 of 27 (by 4 to 5%), and to such a deeper minimum in 1 of 28 (by 7% of its binding). Cells about twice as large moved 10 barriers by 0.05 eV on average (1.5% of their mean, but 45% of the smallest), and their binding energies by up to 7%, though the cases that depend most on the k-mesh weren't among them. In 4 cases VASP, on the same structures, differed by up to 0.02 eV in the barrier (at most 8%) and up to 0.13 eV in the binding energy (29% of that one)."], "members": [{"member": "no defect", "r²SCAN+rVV10": 3.28, "HSE06+rVV10": 2.83, "rev-vdW-DF2": 3.42, "RPBE": 2.83}, {"member": "one S vacancy in the upper face", "note": "In r²SCAN+rVV10 a minimum with an atom of the sheet out of its place lies 0.1 eV deeper. The finer k-mesh moved r²SCAN+rVV10's barrier from 0.69 to 0.85 eV, so it probably depends on the cell's size too.", "r²SCAN+rVV10": 4.34, "HSE06+rVV10": 3.46, "rev-vdW-DF2": 4.61, "RPBE": 3.93}, {"member": "two S vacancies, one in each face and as close as they can be", "note": "In r²SCAN+rVV10 a minimum with an atom of the sheet out of its place lies 0.28 eV deeper.", "r²SCAN+rVV10": 3.86, "HSE06+rVV10": 3.51, "rev-vdW-DF2": 3.82, "RPBE": 3.29}], "agreement": {"margin": 0.1, "all methods": {"on_each_member's_sign": {"agree": 3, "disagree": 0}, "on_each_pair's_order": {"agree": 2, "disagree": 0, "too_close_to_tell": 1}}, "HSE06+rVV10 against r²SCAN+rVV10": {"on_each_member's_sign": {"agree": 3, "disagree": 0}, "on_each_pair's_order": {"agree": 2, "disagree": 0, "too_close_to_tell": 1}, "mean_difference": -0.56, "mean_absolute_difference_as_percent_of_the_mean_size": 14.6, "mean_absolute_difference_in_changes_between_members_as_percent_of_their_mean_size": 50.0}, "rev-vdW-DF2 against r²SCAN+rVV10": {"on_each_member's_sign": {"agree": 3, "disagree": 0}, "on_each_pair's_order": {"agree": 3, "disagree": 0}, "mean_difference": 0.123, "mean_absolute_difference_as_percent_of_the_mean_size": 3.9, "mean_absolute_difference_in_changes_between_members_as_percent_of_their_mean_size": 29.2}, "RPBE against r²SCAN+rVV10": {"on_each_member's_sign": {"agree": 3, "disagree": 0}, "on_each_pair's_order": {"agree": 3, "disagree": 0}, "mean_difference": -0.477, "mean_absolute_difference_as_percent_of_the_mean_size": 12.5, "mean_absolute_difference_in_changes_between_members_as_percent_of_their_mean_size": 15.1}}}]}